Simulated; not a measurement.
{"title": "SnH₄(g) → SnH₃* + H*, at the two atoms of one dimer (bare Si and bare Ge) on Si(001)-2×1", "sort": "dissociative adsorption", "process": "epitaxy on Si from the vapour, or its doping, pretreatment or contamination", "equation": "SnH₄(g) → SnH₃* + H*", "surface": "Si(001)-2×1: rows of dimers, eight to a cell. It is clean. The site is the two atoms of one dimer (Si and Ge), which are bare. In the equation, * marks a group on the surface.", "molecules": ["stannane"], "series": [{"series": "dissociative adsorption, as the reaction changes (crystal: Si; face: (001)-2×1; cover of the other sites: none; at the two atoms of one dimer (bare Si and bare Ge))", "what_changes": "the reaction", "here": "SnH₄(g) → SnH₃* + H*"}, {"series": "dissociative adsorption, as the site's atoms change (reaction: SnH₄(g) → SnH₃* + H*; crystal: Si; face: (001)-2×1; cover of the other sites: none; site: the two atoms of one dimer)", "what_changes": "the site's atoms", "here": "at the two atoms of one dimer (bare Si and bare Ge)"}, {"series": "dissociative adsorption, as the cover of the other sites changes (reaction: SnH₄(g) → SnH₃* + H*; crystal: Si; face: (001)-2×1; at the two atoms of one dimer (bare Si and bare Ge))", "what_changes": "the cover of the other sites", "here": "none"}, {"series": "dissociative adsorption, as the site changes (reaction: SnH₄(g) → SnH₃* + H*; crystal: Si; face: (001)-2×1; cover of the other sites: none; site's atoms: Si and Ge)", "what_changes": "the site", "here": "at the two atoms of one dimer (bare Si and bare Ge)"}], "method": {"slab": "The slab has 7 atomic layers, and was built at the bulk's r²SCAN+rVV10 lattice constants. Its lowest two layers are held, as is the underside's ending of H. The top's reconstruction and cover were chosen, and weren't tested against others. For this record DFT relaxed all but the 64 held atoms of the slab's 144 (GeSi₁₁₁H₃₂), in a periodic cell of 15.37 by 15.37 Å at 90° (2.36 nm²) that is 25 Å high.", "dft": "Plane-wave PAW DFT in our DFT code, with a cutoff of 510 eV (around which the plane waves fade out), the single k-point (0.25, 0.25), Gaussian smearing of 0.02 eV and a dipole correction. Each gas is one molecule in a box, at the same cutoff. Structures were converged on r²SCAN+rVV10's own forces, to 0.03 eV/Å unless a doubt says otherwise, by our optimiser, in which a learned potential only chooses the next point. Each energy is then a single point with a search for lower electronic states, magnetic ones included. The values in HSE06-D3(BJ), rev-vdW-DF2 and RPBE are such single points on r²SCAN+rVV10's structures, and not those methods' own minima or saddles. RPBE has no dispersion term, so can put a state that dispersion binds, as it does a large adsorbed molecule, far too high.", "search": "Paths were searched with the potential PET-MAD (PET-MAD-S 1.6, learned from r²SCAN without spin), with D3(BJ) added. From 2 choices of reacting atoms it relaxed 195 poses with the bonds half made, tried to climb from 17 of them to saddles, and drove the bonds from 36 other starts, and found 15 paths, repeats included. The choices were of these sorts: SnH₃ goes to the Si atom and H to the Ge atom; SnH₃ goes to the Ge atom and H to the Si atom. Some of those tries were on this slab with its other bare atoms of group IV capped by H, since the potential can let them catch the fragments. A saddle from there was only a first guess on the bare slab. 3 of the lowest paths were then tried in DFT. The record gives one that runs downhill from the gas if there is one, and otherwise the lowest, preferring those without side reactions. Each saddle has a negative curvature in DFT, and was followed down on both sides. A lower path, or another reaction altogether, may exist. Any barrier between the gas and the path's start wasn't searched for in DFT.", "zero_point_terms": "They are harmonic, from the vibrations of 11 atoms at and around the reacting bonds, with all the others held. Each is for r²SCAN+rVV10's own states, and needn't suit a method whose value is between others.", "warnings": "The optimiser's points go through the program's interface for dynamics, which can warn of a trajectory's energy whenever the search jumps to an unrelated structure. A real change of electronic state at a given structure shows against its single point, and is then listed as a doubt."}, "known_errors": ["This sort of step missed our check against measurements. Against 3 measured activation energies of hydrides' and HCl's sticking on Si(001) and Ge(001), with zero-point terms added and the lowest of our mechanisms for each, r²SCAN+rVV10 was off by 0.33 eV on average (98% of their mean size), and too low in each. On the same structures the error was 0.26 eV (77%) in HSE06-D3(BJ), 0.21 eV (62%) in rev-vdW-DF2, 0.19 eV (57%) in RPBE. An apparent activation energy of sticking is only a rough measure of the saddle's energy from the gas.", "In 94 random steps of this kind, a second search with two to four times the tries found a path more than 0.1 eV lower, or one with no barrier, in 6, where barriers averaged 1.0 eV. Six slower ones hadn't ended, and neither search can find a mechanism that wasn't among its routes.", "On our structures, mostly of non-metals, VASP's single points repeated 133 of r²SCAN+rVV10's barriers to 0.008 eV on average (1% of their mean size), and 159 reaction energies to 0.012 eV (1%). A finer k-mesh moved such values by under 0.01 eV on average (under 1%), and by 0.17 eV at most.", "Energies are electronic ones, extrapolated to no smearing, with no zero-point, thermal or entropy terms and no spin–orbit coupling. They hold for this slab and coverage, and the slab's size wasn't varied for this case."], "doubts": ["Some of these results are doubtful; see the notes after them."], "reacting_bonds": {"site_and_mechanism": "SnH₃ goes to the Ge atom and H to the Si atom", "bonds_to_form": ["Sn145–Ge12", "H146–Si11"], "bonds_to_break": ["Sn145–H146"]}, "outcome": "One saddle was found on the path.", "values": [{"quantity": "barrier", "definition": "The energy of the saddle less that of the path's start.", "eV": {"r²SCAN+rVV10": 0.05, "HSE06-D3(BJ)": 0.08, "rev-vdW-DF2": 0.09, "RPBE": 0.1}, "agreement": "The slab's 3 methods with dispersion span 0.04 eV.", "zero_point_term_to_add_eV": {"r²SCAN+rVV10": -0.01}}, {"quantity": "saddle's energy from the gas", "definition": "The energy of the saddle less that of the reactants apart. It's negative where the saddle lies below the gas's level.", "eV": {"r²SCAN+rVV10": -0.69, "HSE06-D3(BJ)": -0.75, "rev-vdW-DF2": -0.53, "RPBE": -0.13}, "agreement": "The slab's 3 methods with dispersion agree on the sign, and span 0.22 eV, or 32% of r²SCAN+rVV10's value. RPBE, without dispersion, has the same sign as r²SCAN+rVV10.", "zero_point_term_to_add_eV": {"r²SCAN+rVV10": 0.04}}, {"quantity": "reverse barrier", "definition": "The energy of the saddle less that of the path's end.", "eV": {"r²SCAN+rVV10": 1.63, "HSE06-D3(BJ)": 1.65, "rev-vdW-DF2": 1.49, "RPBE": 1.47}, "agreement": "The slab's 3 methods with dispersion span 0.16 eV, or 10% of r²SCAN+rVV10's value.", "zero_point_term_to_add_eV": {"r²SCAN+rVV10": -0.03}}, {"quantity": "adsorption energy", "definition": "The energy of the path's start less that of the reactants apart. It's negative where the gas binds, before it reacts. Only places near the reacting sites were searched.", "eV": {"r²SCAN+rVV10": -0.74, "HSE06-D3(BJ)": -0.82, "rev-vdW-DF2": -0.63, "RPBE": -0.23}, "agreement": "The slab's 3 methods with dispersion agree on the sign, and span 0.19 eV, or 26% of r²SCAN+rVV10's value. RPBE, without dispersion, has the same sign as r²SCAN+rVV10.", "zero_point_term_to_add_eV": {"r²SCAN+rVV10": 0.05}}, {"quantity": "reaction energy", "definition": "The energy of the path's end less that of the reactants apart. It's negative where the step releases energy. The product is the minimum in which this path ends, and may not be the lowest.", "eV": {"r²SCAN+rVV10": -2.31, "HSE06-D3(BJ)": -2.4, "rev-vdW-DF2": -2.02, "RPBE": -1.6}, "agreement": "The slab's 3 methods with dispersion agree on the sign, and span 0.38 eV, or 16% of r²SCAN+rVV10's value. RPBE, without dispersion, has the same sign as r²SCAN+rVV10.", "zero_point_term_to_add_eV": {"r²SCAN+rVV10": 0.07}}], "rate_constants": {"about": "log₁₀ of rates in s⁻¹ over one saddle at one site, by harmonic transition-state theory. Each takes its method's energies, and r²SCAN+rVV10's quantum vibrations of the atoms that the zero-point terms cover, with those under 50 cm⁻¹ raised to that. The spread is that of the methods with dispersion. It isn't the whole error, since tunnelling, other paths, anharmonic motion and the other atoms' entropy are left out. None is given where a barrier is too low for the theory, or from a molecule that the method binds by under 3kT. They haven't been checked against measurements, and aren't rates of growth or etching.", "tables": [{"of": "From the gas over the saddle. It's for a free site and an ideal gas at 1 Torr, and holds while adsorbed molecules mostly desorb again. None is given where they would mostly fill the site.", "rates": [{"celsius": 800, "log10_per_second": {"r²SCAN+rVV10": null, "HSE06-D3(BJ)": null, "rev-vdW-DF2": 4.4, "RPBE": 2.5}}, {"celsius": 1000, "log10_per_second": {"r²SCAN+rVV10": null, "HSE06-D3(BJ)": null, "rev-vdW-DF2": 4.2, "RPBE": 2.6}}]}, {"of": "From the path's start over the saddle. The molecule can desorb instead, so this doesn't rank gases by how readily they react.", "rates": [{"celsius": 400, "log10_per_second": {"r²SCAN+rVV10": 11.7, "HSE06-D3(BJ)": 11.6, "rev-vdW-DF2": 11.4, "RPBE": 11.4}, "spread_in_decades": 0.3}, {"celsius": 600, "log10_per_second": {"r²SCAN+rVV10": 11.8, "HSE06-D3(BJ)": 11.7, "rev-vdW-DF2": 11.6, "RPBE": null}, "spread_in_decades": 0.2}, {"celsius": 800, "log10_per_second": {"r²SCAN+rVV10": 11.9, "HSE06-D3(BJ)": 11.8, "rev-vdW-DF2": 11.7, "RPBE": null}, "spread_in_decades": 0.2}, {"celsius": 1000, "log10_per_second": {"r²SCAN+rVV10": 11.9, "HSE06-D3(BJ)": 11.8, "rev-vdW-DF2": 11.7, "RPBE": null}, "spread_in_decades": 0.2}]}, {"of": "Backwards from the path's end over the saddle.", "rates": [{"celsius": 400, "log10_per_second": {"r²SCAN+rVV10": 0.3, "HSE06-D3(BJ)": 0.1, "rev-vdW-DF2": 1.3, "RPBE": 1.5}, "spread_in_decades": 1.2}, {"celsius": 600, "log10_per_second": {"r²SCAN+rVV10": 3.1, "HSE06-D3(BJ)": 2.9, "rev-vdW-DF2": 3.9, "RPBE": 4.0}, "spread_in_decades": 1.0}, {"celsius": 800, "log10_per_second": {"r²SCAN+rVV10": 4.8, "HSE06-D3(BJ)": 4.7, "rev-vdW-DF2": 5.4, "RPBE": 5.5}, "spread_in_decades": 0.7}, {"celsius": 1000, "log10_per_second": {"r²SCAN+rVV10": 6.0, "HSE06-D3(BJ)": 5.9, "rev-vdW-DF2": 6.5, "RPBE": 6.6}, "spread_in_decades": 0.6}]}]}, "notes": ["A separate search over sites and conformers found no product of this equation alone that lies more than 0.05 eV below this path's.", "HSE06-D3(BJ)'s values are less sure, since the program warned of the surface before the step, the path's start, the saddle and the path's end (dispersion reference change)."], "states": {"about": "All of these are r²SCAN+rVV10's, unless a key names another method. An atom's number is its place in the cell, and a bonded neighbour is any atom within about 1.3 times the sum of the covalent radii, which at a saddle can be a mere contact. Energies count from the surface before the step, with any arriving gas far away. An imaginary wavenumber is from DFT's curvature along a direction that the optimiser's model gave, so its size is a lower limit. Stiff vibrations are the harmonic ones above 1300 cm⁻¹, of the atoms around the reacting bonds alone. Bader's charges are left out where their basins were doubtful, and on a slab with covalent bonds between like atoms, where their signs can mislead. Löwdin's are on another scale, and are too positive by the electrons that their orbitals miss, as their mean shows. A slab's gap and edges are those of the whole thin slab at its k-points, surface states and underside included, so they aren't the material's own. Those points omit Γ, so they can overstate even the slab's gap, and serve only to compare states. Where a molecule has no bound empty level, its LUMO is a state of its box. The dipole is the whole cell's, and is positive where its positive end is on top.", "in_order": [{"state": "the surface before the step", "is": "a minimum", "bonded_neighbours_Å": {"Si11": "Si23 2.33, Si27 2.33, Ge12 2.45", "Ge12": "Si11 2.45, Si24 2.47, Si28 2.47"}, "loewdin_charges_e": {"Si11": 0.27, "Ge12": -0.16, "mean of all atoms": 0.04}, "gap_eV": {"r²SCAN+rVV10": 0.59, "HSE06-D3(BJ)": 0.97}, "band_edges_from_the_vacuum_eV": {"r²SCAN+rVV10": {"highest_filled": -5.33, "lowest_empty": -4.74}, "HSE06-D3(BJ)": {"highest_filled": -5.49, "lowest_empty": -4.53}}, "dipole_e_Å": -0.3}, {"state": "the arriving gas", "is": "a molecule of SnH₄", "lengths_Å": {"Sn145–H146": 1.7}, "stiff_vibrations_per_cm": [1944, 1950, 1950, 1950], "bonded_neighbours_Å": {"Sn145": "H146 1.70, H148 1.70, H149 1.71, H147 1.71", "H146": "Sn145 1.70"}, "loewdin_charges_e": {"Sn145": 0.6, "H146": -0.1, "mean of all atoms": 0.04}, "homo_lumo_gap_eV": {"r²SCAN+rVV10": 7.91, "HSE06-D3(BJ)": 8.1}}, {"state": "the path's start", "is": "a minimum", "energy_eV": -0.74, "lengths_Å": {"Sn145–Ge12": 3.7, "H146–Si11": 1.68, "Sn145–H146": 1.84}, "stiff_vibrations_per_cm": [1575, 1939, 1987, 2006], "bonded_neighbours_Å": {"Si11": "H146 1.68, Si23 2.35, Si27 2.35, Ge12 2.50, Sn145 3.17", "Ge12": "Si24 2.47, Si28 2.47, Si11 2.50", "Sn145": "H147 1.69, H149 1.69, H148 1.71, H146 1.84, Si11 3.17", "H146": "Si11 1.68, Sn145 1.84"}, "loewdin_charges_e": {"Si11": 0.2, "Ge12": -0.23, "Sn145": 0.77, "H146": -0.09, "mean of all atoms": 0.04}, "gap_eV": {"r²SCAN+rVV10": 0.64, "HSE06-D3(BJ)": 1.02}, "dipole_e_Å": 0.3, "other_bonds_since_the_reactants": "Si11–Sn145 formed"}, {"state": "the saddle", "is": "a saddle", "energy_eV": -0.69, "lengths_Å": {"Sn145–Ge12": 3.18, "H146–Si11": 1.6, "Sn145–H146": 1.98}, "angles_deg": {"H146–Sn145–Ge12": 74, "Sn145–H146–Si11": 118}, "imaginary_wavenumber_per_cm": 52, "stiff_vibrations_per_cm": [1674, 1896, 1945, 1979], "bonded_neighbours_Å": {"Si11": "H146 1.60, Si27 2.35, Si23 2.35, Ge12 2.50, Sn145 3.07", "Ge12": "Si28 2.45, Si24 2.45, Si11 2.50, Sn145 3.18", "Sn145": "H149 1.70, H147 1.70, H148 1.72, H146 1.98, Si11 3.07, Ge12 3.18", "H146": "Si11 1.60, Sn145 1.98"}, "loewdin_charges_e": {"Si11": 0.18, "Ge12": -0.25, "Sn145": 0.76, "H146": -0.07, "mean of all atoms": 0.04}, "gap_eV": {"r²SCAN+rVV10": 0.64, "HSE06-D3(BJ)": 1.02}, "dipole_e_Å": 0.17}, {"state": "the path's end", "is": "a minimum", "energy_eV": -2.31, "lengths_Å": {"Sn145–Ge12": 2.61, "H146–Si11": 1.49, "Sn145–H146": 4.36}, "stiff_vibrations_per_cm": [1893, 1909, 1926, 2162], "bonded_neighbours_Å": {"Si11": "H146 1.49, Si23 2.36, Si27 2.36, Ge12 2.45", "Ge12": "Si28 2.41, Si24 2.41, Si11 2.45, Sn145 2.61", "Sn145": "H148 1.71, H149 1.71, H147 1.71, Ge12 2.61", "H146": "Si11 1.49"}, "loewdin_charges_e": {"Si11": 0.19, "Ge12": -0.12, "Sn145": 0.52, "H146": -0.04, "mean of all atoms": 0.04}, "gap_eV": {"r²SCAN+rVV10": 0.64, "HSE06-D3(BJ)": 1.02}, "dipole_e_Å": -0.19}]}, "structures": {"about": "Positions in Å of the reacting groups and the atoms that hold them, with the vacuum along +z. The slab is periodic in its plane, so two bonded atoms may be printed a cell apart. The minima and saddles are r²SCAN+rVV10's.", "the path's start": "Si11 8.53 7.69 14.73; Ge12 10.94 7.69 15.40; Si23 7.80 5.67 13.77; Si24 11.42 5.87 13.80; Si27 7.80 9.71 13.77; Si28 11.42 9.51 13.80; Sn145 8.20 7.71 17.89; H146 7.61 7.68 16.14; H147 9.06 9.15 18.08; H148 6.65 7.72 18.60; H149 9.06 6.27 18.12", "the saddle": "Si11 8.48 7.69 14.76; Ge12 10.92 7.69 15.32; Si23 7.81 5.66 13.77; Si24 11.42 5.84 13.79; Si27 7.81 9.71 13.77; Si28 11.42 9.53 13.79; Sn145 8.94 7.73 17.80; H146 7.78 7.70 16.19; H147 9.78 9.18 18.09; H148 7.40 7.79 18.58; H149 9.69 6.25 18.10", "the path's end": "Si11 8.32 7.69 14.99; Ge12 10.77 7.69 15.06; Si23 7.81 5.71 13.80; Si24 11.42 5.79 13.73; Si27 7.81 9.66 13.80; Si28 11.42 9.59 13.74; Sn145 12.07 7.66 17.33; H146 7.81 7.68 16.39; H147 13.42 8.69 17.15; H148 11.10 8.21 18.63; H149 12.62 6.07 17.64"}, "notes_on_the_results": {"doubts": ["One of the potential's lowest adsorbed complexes reacted as DFT relaxed it, by this step or another, so there may be a way with no barrier, or a deeper well before the saddle."]}, "run_times": ["relaxations with the learned potential PET-MAD and D3(BJ) (144 atoms): 45 s on 8 vCPUs (Intel Xeon).", "r²SCAN+rVV10 relaxation in our DFT code, with the learned potential PET-MAD choosing the steps, 9 runs (144 to 149 atoms): 54 to 447 s each on 16 vCPUs (AMD EPYC, Intel Xeon).", "r²SCAN+rVV10 single point in our DFT code, with a search for lower electronic states, 12 runs (144 to 149 atoms): 119 to 1,783 s each on 16 vCPUs (AMD EPYC, Intel Xeon).", "search for the step's paths with the learned potential PET-MAD and D3(BJ), 2 runs (149 to 163 atoms): 1,223 to 7,307 s each on 16 vCPUs (AMD EPYC).", "r²SCAN+rVV10 relaxation of a molecule in our DFT code, with the learned potential PET-MAD choosing the steps (5 atoms): 16 s on 8 vCPUs (AMD EPYC).", "r²SCAN+rVV10 single point of a molecule in our DFT code, with a search for lower electronic states (5 atoms): 17 s on 8 vCPUs (AMD EPYC).", "r²SCAN+rVV10 search for saddles and their ends in our DFT code, with the learned potential PET-MAD choosing the steps (149 atoms): 907 s on 16 vCPUs (AMD EPYC).", "rev-vdW-DF2 single point of a molecule in our DFT code, with a search for lower electronic states (5 atoms): 12 s on 8 vCPUs (AMD EPYC).", "RPBE single point of a molecule in our DFT code, with a search for lower electronic states (5 atoms): 8 s on 8 vCPUs (AMD EPYC).", "HSE06-D3(BJ) single point of a molecule in our DFT code, with a search for lower electronic states (5 atoms): 15 s on 8 vCPUs (AMD EPYC).", "rev-vdW-DF2 single point in our DFT code, with a search for lower electronic states (144 atoms): 67 s on 16 vCPUs (AMD EPYC).", "RPBE single point in our DFT code, with a search for lower electronic states (144 atoms): 48 s on 16 vCPUs (AMD EPYC).", "HSE06-D3(BJ) single point in our DFT code, with a search for lower electronic states (144 atoms): 21 s on one H200.", "rev-vdW-DF2 single points on 3 structures in our DFT code, with a search for lower electronic states (149 atoms): 426 s on 16 vCPUs (AMD EPYC).", "RPBE single points on 3 structures in our DFT code, with a search for lower electronic states (149 atoms): 234 s on 16 vCPUs (AMD EPYC).", "HSE06-D3(BJ) single points on 3 structures in our DFT code, with a search for lower electronic states (149 atoms): 67 s on one H200.", "r²SCAN+rVV10 force constants by finite differences in our DFT code, 4 runs (144 to 149 atoms): 310 to 925 s each on 16 vCPUs (AMD EPYC).", "r²SCAN+rVV10 force constants by finite differences in our DFT code (5 atoms): 55 s on 8 vCPUs (AMD EPYC).", "search for the lowest product with the learned potential PET-MAD and D3(BJ) (149 atoms): 268 s on 16 vCPUs (Intel Xeon)."]}